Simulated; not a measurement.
{"formula": "Mg2SnCl6", "space_group": "P-31m", "property": "spin–orbit splittings at the band edges", "method": {"name": "r²SCAN with spin–orbit coupling", "program": "dft", "known_error": "In our tests on 11 semiconductors with no atom heavier than tellurium, r²SCAN's split-off energies were typically 5% under the measured ones (in Carrier and Wei, arXiv:cond-mat/0403409), while its gaps are usually too narrow, and its spin splittings have had only one test against measurement (Sakano et al., arXiv:1205.3005)."}, "notes": ["The bands, and so the gap, were made self-consistent with spin–orbit coupling, with no atom moved.", "The crystal has an inversion, which with time reversal keeps every level twofold, so no band's spins are split.", "Coordinates of k are in the reciprocal axes of the conventional cell.", "The remaining notes are on the crystal's structure and ground state.", "The gap of a halide in r²SCAN+rVV10 is typically 25 to 35% too narrow, by our tests.", "With spin–orbit coupling a gap in r²SCAN+rVV10 is usually too narrow, so it needn't be nearer the real one than the gap without."], "structure": {"cell": {"a": 6.443, "c": 6.072}, "sites": [["Mg", "2c", "1/3", "2/3", 0], ["Sn", "1b", 0, 0, 0.5], ["Cl", "6k", 0.3625, 0, 0.2319]], "relaxed_in": "r²SCAN+rVV10", "starting_structure": "a calculated one from the Alexandria database"}, "values": {"r²SCAN_gap_without_the_coupling_eV": 3.89, "r²SCAN_gap_with_the_coupling_eV": 3.68, "valence_top_at": "A", "conduction_bottom_at": "near k = (0.67, −0.33, 0.21)", "valence_spin_splitting_meV": 0, "valence_spin_splitting_coefficient_α_eV_Å": 0, "conduction_spin_splitting_meV": 0, "conduction_spin_splitting_coefficient_α_eV_Å": 0}, "ground_state": {"method": "r²SCAN+rVV10", "program": "dft", "energy_above_hull_meV_per_atom": 28, "magnetic_order": "none"}, "notes_on_the_results": {"notes": ["Without the coupling, neither edge is a threefold level that lies clear of the other bands, so no split-off energy is given."]}, "run_times": {"this_property": ["r²SCAN single point, 2 runs (9 atoms): 8 s (4×4×4 k-mesh) and 15 s (6×6×6 k-mesh) on 4 vCPUs (Intel Xeon).", "r²SCAN single point with band energies, 3 runs (9 atoms, 4×4×4 k-mesh): from 15 s (bands at 35 k-points) to 21 s (bands at 63 k-points) on 4 vCPUs (Intel Xeon), summing to 56 s.", "r²SCAN+SOC single point with band energies (9 atoms, 4×4×4 k-mesh, with a search for the band edges over many further k-points): 4 s on 16 vCPUs (AMD EPYC).", "Together these used 6.3 vCPU-minutes."]}}